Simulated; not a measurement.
{"material": "NbS on GaN(0001)", "family": "contacts to nitride semiconductors", "design": {"semiconductor": "GaN", "face": "(0001)", "contact": "NbS"}, "name": "NbS on GaN(0001)", "semiconductor": "GaN", "semiconductor_face": "(0001)", "contact": "NbS", "contact_structure": "relaxed from COD 1539266", "contact_space_group": "P6_3/mmc", "spin": "none, so any magnetic order is left out", "terminating_element": null, "segregated_element": null, "method": "Periodic cells of alternating semiconductor and contact, each with two interfaces and its own orientation of the contact, which takes the strain. The learned potential PET-MAD chose each cell's endings and arrangement. Our DFT code then relaxed all but the semiconductor's middle in r²SCAN (PAW, 480 eV). A barrier joins r²SCAN's Fermi level to the bulk's HSE06 band edges through the electrostatic potential in that middle, with spin–orbit coupling in the valence edge. It is the named face's, and the interface energy is the mean of that face's and the opposite one's. The interface energy is against the bulk semiconductor and the strained contact, whose strain energy is the learned potential's, at the chemical potentials given, which are in the middle of any range that is left free, and against the pure element for any added atoms. That with no reservoir has each cell at the potentials that favour it least, of those that the two crystals allow. A relaxation has settled once its forces are under 0.12 eV/Å and the next step promises under 0.03 eV, or once they are under 0.35 eV/Å and two steps have gained under 0.03 eV.", "check_against_measurements": {"summary": "This method failed its comparison with measurements on such contacts. Against published electron barriers of 13 contacts on GaN and AlN, it was 1.16 eV off (root mean square), though studies of n-type and p-type layers differ by more than that among themselves. Within one study, the difference between two contacts was 1.00 eV off, which is worse than the 0.42 eV of predicting none. AlGaN₂, BN, most compounds and interface energies are unchecked. That comparison came before the search was made to favour stoichiometric faces, and a rerun of most of its cases was still worse than predicting none. The calculated gaps of GaN and AlN are 3.15 and 5.61 eV, against a measured 3.43 (Liu et al., MRS Proceedings) and 6.02 (Physical Review B 82, 075208, 2010). So these values are this method's, and aren't known to be a real contact's.", "properties": {}}, "notes": ["on this polar face the barrier is rough, as the potential's slope in the semiconductor's middle is followed in a straight line to the face", "every interface is clean and at 0 K; the search lets the outer 3 to 4 Å of each crystal mix, which for a reactive metal can take up most or all of the contact, as that may be only 11 Å thick", "the search is short and can miss the lowest arrangement, and the barriers have no image lowering or band bending", "the k-mesh is shifted to leave out the zone's centre, so states at a band's very edge aren't sampled; a negative barrier means that the Fermi level lies in the band, and its size is rough", "VASP supplied the band edges' small steps from the k-mesh to the true extrema, and the spin–orbit shift", "in choosing the cells, any more or less N than a stoichiometric face has was priced at whichever end of the semiconductor's range of chemical potentials favours it least", "the search could add or remove outer atoms, so the element that meets the contact needn't be the one that usually ends this face"], "caution": "Some of these results are doubtful; see the notes after them.", "electron_barrier_eV": -0.36, "hole_barrier_eV": 3.51, "hse06_band_gap_eV": 3.15, "interface_energy_J_per_m2": 1.05, "interface_energy_with_no_reservoir_J_per_m2": 1.72, "values_are": "means over the cells", "cells_without_a_result": 0, "barrier_standard_error_eV": 0.19, "barrier_standard_error_is": "from the 0.27 eV by which such a contact's cells usually scatter", "chemical_potentials_against_the_elements_eV": {"Ga": -0.65, "N": -0.65, "Nb": -1.07, "S": -1.07}, "cells": [{"contact_face": "(0001)", "contact_strains_percent": [-3.3, -3.3], "area_angstrom2": 26.4, "formula": "Ga27N27Nb10S12", "electron_barrier_eV": -0.55, "hole_barrier_eV": 3.7, "interface_energy_J_per_m2": 0.93, "rough_electron_barrier_at_the_opposite_face_eV": 1.06, "k_mesh": [6, 6, 1], "largest_force_eV_per_angstrom": 0.066, "relaxation_settled": true, "thickest_mixed_layer_angstrom": 0.0, "contact_atoms": 22, "contact_atoms_over_3.6_angstrom_from_the_semiconductors": 15, "structure_from_the_learned_potential": {"lattice_angstrom": [[0.0, 5.523, 0.0], [-4.783, -2.761, 0.0], [-0.034, 0.004, 37.102]], "species": ["S", "S", "S", "Nb", "N", "N", "N", "Ga", "Ga", "Ga", "N", "N", "N", "Ga", "Ga", "Ga", "N", "N", "N", "Ga", "Ga", "Ga", "N", "N", "N", "Ga", "Ga", "Ga", "N", "N", "N", "Ga", "Ga", "Ga", "N", "N", "N", "Ga", "Ga", "Ga", "N", "N", "N", "Ga", "Ga", "Ga", "N", "N", "N", "Ga", "Ga", "Ga", "N", "N", "N", "Ga", "Ga", "Ga", "S", "S", "S", "Nb", "Nb", "Nb", "S", "S", "S", "Nb", "Nb", "Nb", "S", "S", "S", "Nb", "Nb", "Nb"], "cartesian_positions_angstrom": [[-1.544, 2.766, -13.8], [-4.752, 2.732, -13.796], [-3.176, 0.005, -13.792], [-4.766, 0.918, -12.072], [-1.468, 2.833, -10.718], [-3.306, 0.07, -10.717], [-4.777, 2.621, -10.716], [-1.692, -0.861, -10.035], [0.002, 1.719, -10.033], [-3.077, 1.904, -10.034], [0.003, 1.817, -8.107], [-1.613, -0.907, -8.108], [-3.163, 1.854, -8.107], [-4.78, 2.75, -7.449], [-1.58, 2.769, -7.449], [-3.196, 0.008, -7.449], [-3.19, 0.003, -5.515], [0.001, -0.004, -5.515], [-1.589, 2.763, -5.515], [0.002, 1.84, -4.86], [-1.594, -0.919, -4.86], [-3.185, 1.843, -4.86], [0.0, 1.841, -2.917], [-1.594, -0.92, -2.917], [-3.188, 1.841, -2.917], [-3.188, 0.0, -2.277], [0.0, 0.0, -2.277], [-1.594, 2.761, -2.277], [-3.188, 0.0, -0.32], [0.0, 0.0, -0.32], [-1.594, 2.761, -0.32], [0.0, 1.841, 0.32], [-1.594, -0.92, 0.32], [-3.188, 1.841, 0.32], [0.0, 1.841, 2.277], [-1.594, -0.92, 2.277], [-3.188, 1.841, 2.277], [-3.188, 0.0, 2.917], [0.0, 0.0, 2.917], [-1.594, 2.761, 2.917], [-3.19, -0.001, 4.887], [-0.001, -0.001, 4.887], [-1.595, 2.76, 4.887], [-0.001, 1.84, 5.492], [-1.595, -0.921, 5.492], [-3.189, 1.84, 5.492], [-1.596, -0.922, 7.478], [-3.191, 1.84, 7.478], [-0.002, 1.839, 7.478], [-1.596, 2.76, 8.067], [-0.002, -0.001, 8.067], [-3.191, -0.001, 8.067], [-0.004, -0.001, 10.07], [-1.598, 2.76, 10.07], [-3.192, -0.001, 10.07], [-0.004, 1.84, 10.643], [-3.192, 1.84, 10.643], [-1.598, -0.921, 10.643], [-0.004, 1.841, 12.995], [-1.599, 4.603, 12.995], [-3.192, 1.842, 12.995], [-1.598, 0.923, 14.599], [-4.787, 0.923, 14.596], [-3.192, -1.838, 14.599], [-1.596, 2.763, 16.443], [-3.194, 0.002, 16.443], [-0.004, 5.521, 16.444], [-3.192, -1.839, 18.153], [-0.003, 3.682, 18.163], [-1.597, 0.922, 18.152], [-3.184, 1.844, 19.881], [-0.003, 1.832, 19.88], [-1.603, 4.605, 19.882], [-3.192, 3.682, 21.693], [-0.001, 3.678, 21.675], [-1.598, 0.917, 21.692]]}, "structure_relaxed_in_r2scan": {"lattice_angstrom": [[0.0, 5.523, 0.0], [-4.783, -2.761, 0.0], [-0.013, -0.001, 36.939]], "species": ["S", "S", "S", "Nb", "N", "N", "N", "Ga", "Ga", "Ga", "N", "N", "N", "Ga", "Ga", "Ga", "N", "N", "N", "Ga", "Ga", "Ga", "N", "N", "N", "Ga", "Ga", "Ga", "N", "N", "N", "Ga", "Ga", "Ga", "N", "N", "N", "Ga", "Ga", "Ga", "N", "N", "N", "Ga", "Ga", "Ga", "N", "N", "N", "Ga", "Ga", "Ga", "N", "N", "N", "Ga", "Ga", "Ga", "S", "S", "S", "Nb", "Nb", "Nb", "S", "S", "S", "Nb", "Nb", "Nb", "S", "S", "S", "Nb", "Nb", "Nb"], "cartesian_positions_angstrom": [[-1.605, 2.743, -13.737], [-4.765, 2.791, -13.736], [-3.144, -0.018, -13.749], [-4.765, 0.916, -12.176], [-1.482, 2.826, -10.689], [-3.301, 0.065, -10.699], [-4.782, 2.632, -10.69], [-1.682, -0.87, -10.054], [-0.002, 1.738, -10.05], [-3.099, 1.894, -10.049], [0.001, 1.819, -8.086], [-1.614, -0.909, -8.087], [-3.169, 1.851, -8.086], [-4.783, 2.75, -7.466], [-1.584, 2.767, -7.466], [-3.197, 0.005, -7.464], [-3.192, 0.002, -5.502], [0.0, -0.005, -5.503], [-1.59, 2.763, -5.503], [0.0, 1.839, -4.877], [-1.596, -0.92, -4.877], [-3.186, 1.842, -4.877], [0.0, 1.841, -2.917], [-1.594, -0.92, -2.917], [-3.188, 1.841, -2.917], [-3.188, 0.0, -2.277], [0.0, 0.0, -2.277], [-1.594, 2.761, -2.277], [-3.188, 0.0, -0.32], [0.0, 0.0, -0.32], [-1.594, 2.761, -0.32], [0.0, 1.841, 0.32], [-1.594, -0.92, 0.32], [-3.188, 1.841, 0.32], [0.0, 1.841, 2.277], [-1.594, -0.92, 2.277], [-3.188, 1.841, 2.277], [-3.188, 0.0, 2.917], [0.0, 0.0, 2.917], [-1.594, 2.761, 2.917], [-3.189, 0.0, 4.88], [-0.0, 0.0, 4.88], [-1.595, 2.762, 4.88], [-0.001, 1.841, 5.503], [-1.595, -0.92, 5.504], [-3.189, 1.841, 5.503], [-1.595, -0.92, 7.467], [-3.19, 1.842, 7.466], [-0.001, 1.841, 7.466], [-1.595, 2.762, 8.091], [-0.001, 0.001, 8.091], [-3.19, 0.001, 8.091], [-0.0, 0.001, 10.059], [-1.595, 2.761, 10.059], [-3.19, 0.001, 10.058], [-0.001, 1.841, 10.685], [-3.189, 1.841, 10.685], [-1.596, -0.92, 10.682], [0.001, 1.84, 13.0], [-1.59, 4.599, 12.995], [-3.188, 1.839, 13.0], [-1.594, 0.909, 14.604], [-4.781, 0.919, 14.605], [-3.179, -1.836, 14.604], [-1.605, 2.763, 16.392], [-3.19, 0.0, 16.39], [-0.008, 5.529, 16.392], [-3.191, -1.839, 18.092], [0.015, 3.672, 18.091], [-1.598, 0.922, 18.092], [-3.19, 1.833, 19.805], [0.005, 1.845, 19.805], [-1.585, 4.596, 19.799], [-3.187, 3.675, 21.508], [-0.009, 3.687, 21.576], [-1.588, 0.918, 21.508]]}}, {"contact_face": "(0001)", "contact_strains_percent": [-3.3, -3.3], "area_angstrom2": 61.6, "formula": "Ga63N63Nb30S35", "electron_barrier_eV": -0.17, "hole_barrier_eV": 3.32, "interface_energy_J_per_m2": 1.16, "rough_electron_barrier_at_the_opposite_face_eV": 1.53, "k_mesh": [4, 4, 1], "largest_force_eV_per_angstrom": 0.106, "relaxation_settled": true, "thickest_mixed_layer_angstrom": 0.0, "contact_atoms": 65, "contact_atoms_over_3.6_angstrom_from_the_semiconductors": 49, "structure_from_the_learned_potential": {"lattice_angstrom": [[-1.594, 8.284, 0.0], [-6.377, -5.523, 0.0], [3.532, 0.487, 40.61]], "species": ["S", "S", "S", "S", "S", "S", "S", "Nb", "Nb", "N", "N", "N", "N", "N", "N", "N", "Ga", "Ga", "Ga", "Ga", "Ga", "Ga", "Ga", "N", "N", "N", "N", "N", "N", "N", "Ga", "Ga", "Ga", "Ga", "Ga", "Ga", "Ga", "N", "N", "N", "N", "N", "N", "N", "Ga", "Ga", "Ga", "Ga", "Ga", "Ga", "Ga", "N", "N", "N", "N", "N", "N", "N", "Ga", "Ga", "Ga", "Ga", "Ga", "Ga", "Ga", "N", "N", "N", "N", "N", "N", "N", "Ga", "Ga", "Ga", "Ga", "Ga", "Ga", "Ga", "N", "N", "N", "N", "N", "N", "N", "Ga", "Ga", "Ga", "Ga", "Ga", "Ga", "Ga", "N", "N", "N", "N", "N", "N", "N", "Ga", "Ga", "Ga", "Ga", "Ga", "Ga", "Ga", "N", "N", "N", "N", "N", "N", "N", "Ga", "Ga", "Ga", "Ga", "Ga", "Ga", "Ga", "Ga", "N", "N", "N", "N", "N", "N", "N", "Ga", "Ga", "Ga", "Ga", "Ga", "Ga", "S", "S", "S", "S", "S", "S", "S", "Nb", "Nb", "Nb", "Nb", "Nb", "Nb", "Nb", "S", "S", "S", "S", "S", "S", "S", "Nb", "Nb", "Nb", "Nb", "Nb", "Nb", "Nb", "S", "S", "S", "S", "S", "S", "S", "Nb", "Nb", "Nb", "Nb", "Nb", "Nb", "Nb", "S", "S", "S", "S", "S", "S", "S", "Nb", "Nb", "Nb", "Nb", "Nb", "Nb", "Nb"], "cartesian_positions_angstrom": [[-5.552, -2.76, -13.954], [-7.633, 2.421, -13.914], [-2.6, -1.523, -13.86], [-4.685, 3.613, -13.903], [-5.126, 0.395, -13.803], [-2.192, 1.618, -13.797], [-1.72, 4.802, -13.812], [-3.033, 3.807, -11.981], [-6.521, -1.581, -11.984], [-3.208, 5.38, -10.805], [-1.553, 2.879, -10.765], [-4.617, 2.809, -10.746], [-6.381, -0.064, -10.74], [-4.968, -2.674, -10.712], [-7.933, 2.72, -10.67], [-3.161, -0.024, -10.643], [-6.311, 1.891, -10.25], [-1.563, -0.896, -10.202], [-4.977, 4.632, -10.094], [-6.387, -3.81, -10.038], [-3.196, 1.716, -10.0], [-4.648, -0.909, -9.969], [-1.603, 4.707, -9.83], [-6.332, 1.831, -8.197], [-4.82, 4.624, -8.147], [-1.585, -0.958, -8.151], [-6.399, -3.687, -8.092], [-3.162, 1.855, -8.076], [-4.785, -0.914, -8.047], [-1.597, 4.62, -7.987], [-7.955, 2.717, -7.527], [-4.785, 2.769, -7.495], [-3.146, -0.013, -7.467], [-4.814, -2.761, -7.446], [-3.241, 5.547, -7.439], [-6.34, 0.052, -7.43], [-1.586, 2.742, -7.413], [-4.786, -2.765, -5.504], [-6.372, 0.01, -5.496], [-3.179, -0.0, -5.51], [-4.784, 2.767, -5.532], [0.008, -0.009, -5.542], [-1.592, 2.761, -5.483], [-3.199, 5.52, -5.502], [-6.375, -3.697, -4.868], [-1.593, 4.608, -4.865], [-4.774, -0.92, -4.867], [-6.375, 1.852, -4.868], [-1.584, -0.916, -4.87], [-3.196, 1.84, -4.869], [-4.788, 4.598, -4.864], [-6.377, -3.682, -2.917], [-1.594, 4.602, -2.917], [-4.783, -0.92, -2.917], [-6.377, 1.841, -2.917], [-1.594, -0.92, -2.917], [-3.188, 1.841, -2.917], [-4.783, 4.602, -2.917], [-4.783, -2.761, -2.277], [-6.377, 0.0, -2.277], [-3.188, 0.0, -2.277], [-4.783, 2.761, -2.277], [0.0, 0.0, -2.277], [-1.594, 2.761, -2.277], [-3.188, 5.522, -2.277], [-4.783, -2.761, -0.32], [-6.377, 0.0, -0.32], [-3.188, 0.0, -0.32], [-4.783, 2.761, -0.32], [0.0, 0.0, -0.32], [-1.594, 2.761, -0.32], [-3.188, 5.522, -0.32], [-6.377, -3.682, 0.32], [-1.594, 4.602, 0.32], [-4.783, -0.92, 0.32], [-6.377, 1.841, 0.32], [-1.594, -0.92, 0.32], [-3.188, 1.841, 0.32], [-4.783, 4.602, 0.32], [-6.377, -3.682, 2.277], [-1.594, 4.602, 2.277], [-4.783, -0.92, 2.277], [-6.377, 1.841, 2.277], [-1.594, -0.92, 2.277], [-3.188, 1.841, 2.277], [-4.783, 4.602, 2.277], [-4.783, -2.761, 2.917], [-6.377, 0.0, 2.917], [-3.188, 0.0, 2.917], [-4.783, 2.761, 2.917], [0.0, 0.0, 2.917], [-1.594, 2.761, 2.917], [-3.188, 5.522, 2.917], [-4.784, -2.759, 4.89], [-6.378, -0.0, 4.887], [-3.187, 0.001, 4.887], [-4.786, 2.759, 4.89], [-0.004, 0.001, 4.887], [-1.595, 2.758, 4.887], [-3.187, 5.521, 4.89], [-6.378, -3.682, 5.497], [-1.592, 4.596, 5.493], [-4.78, -0.914, 5.493], [-6.385, 1.841, 5.493], [-1.596, -0.919, 5.497], [-3.188, 1.841, 5.497], [-4.784, 4.602, 5.488], [-1.586, 4.585, 7.478], [-6.399, 1.839, 7.478], [-4.776, -0.903, 7.478], [-6.376, -3.683, 7.485], [-1.598, -0.924, 7.485], [-3.192, 1.843, 7.484], [-4.785, 4.601, 7.474], [-4.801, 2.754, 8.049], [-4.783, -2.744, 8.048], [-3.177, 5.512, 8.049], [-3.181, 0.009, 8.089], [-1.594, 2.748, 8.089], [-6.379, -0.0, 8.064], [-0.015, 0.004, 8.089], [-4.788, 4.601, 10.567], [-4.77, -2.716, 10.044], [-3.162, 5.485, 10.044], [-4.836, 2.752, 10.044], [-6.381, -0.001, 10.067], [-3.17, 0.029, 10.102], [-1.586, 2.727, 10.103], [-0.04, 0.005, 10.102], [-3.218, 1.88, 10.715], [-1.62, -0.96, 10.713], [-6.335, -3.68, 10.713], [-4.769, -0.874, 10.656], [-1.568, 4.564, 10.655], [-6.43, 1.832, 10.657], [-3.634, 6.159, 12.931], [-5.123, -3.457, 12.93], [-4.022, 2.823, 12.93], [-4.58, -0.317, 12.978], [-1.185, 4.119, 12.979], [-7.012, 1.722, 12.979], [-1.603, 0.922, 13.021], [-4.793, 4.607, 14.529], [-5.706, -1.732, 14.582], [-1.85, 5.805, 14.583], [-5.221, 1.455, 14.583], [-2.77, -0.55, 14.609], [-6.12, -4.873, 14.61], [-2.294, 2.671, 14.609], [-2.984, 4.359, 16.41], [-6.385, 0.002, 16.427], [-0.922, -0.784, 16.443], [-3.42, 1.185, 16.444], [-5.906, 3.161, 16.412], [-0.464, 2.365, 16.443], [-3.888, -1.993, 16.413], [-1.838, 5.778, 18.128], [-5.251, 1.457, 18.13], [-6.134, -4.864, 18.126], [-2.298, 2.656, 18.124], [-4.789, 4.605, 18.131], [-5.693, -1.708, 18.13], [-2.753, -0.547, 18.127], [-3.652, 6.047, 19.881], [-7.071, 1.707, 19.876], [-1.601, 0.924, 19.857], [-4.103, 2.896, 19.874], [-5.014, -3.419, 19.874], [-1.144, 4.081, 19.874], [-4.562, -0.259, 19.878], [-1.838, 5.78, 21.628], [-5.24, 1.461, 21.614], [-6.16, -4.855, 21.612], [-2.276, 2.639, 21.617], [-4.784, 4.595, 21.623], [-5.703, -1.719, 21.613], [-2.734, -0.515, 21.614], [-2.968, 4.332, 23.332], [-6.37, -0.001, 23.297], [-0.913, -0.776, 23.319], [-3.417, 1.195, 23.308], [-5.943, 3.155, 23.316], [-0.459, 2.364, 23.319], [-3.872, -1.969, 23.299], [-1.76, 5.839, 25.098], [-5.247, 1.48, 25.111], [-6.166, -4.839, 25.184], [-2.25, 2.555, 25.154], [-4.882, 4.609, 25.12], [-5.689, -1.759, 25.099], [-2.71, -0.505, 25.091]]}, "structure_relaxed_in_r2scan": {"lattice_angstrom": [[-1.594, 8.284, 0.0], [-6.377, -5.523, 0.0], [3.604, 0.372, 40.357]], "species": ["S", "S", "S", "S", "S", "S", "S", "Nb", "Nb", "N", "N", "N", "N", "N", "N", "N", "Ga", "Ga", "Ga", "Ga", "Ga", "Ga", "Ga", "N", "N", "N", "N", "N", "N", "N", "Ga", "Ga", "Ga", "Ga", "Ga", "Ga", "Ga", "N", "N", "N", "N", "N", "N", "N", "Ga", "Ga", "Ga", "Ga", "Ga", "Ga", "Ga", "N", "N", "N", "N", "N", "N", "N", "Ga", "Ga", "Ga", "Ga", "Ga", "Ga", "Ga", "N", "N", "N", "N", "N", "N", "N", "Ga", "Ga", "Ga", "Ga", "Ga", "Ga", "Ga", "N", "N", "N", "N", "N", "N", "N", "Ga", "Ga", "Ga", "Ga", "Ga", "Ga", "Ga", "N", "N", "N", "N", "N", "N", "N", "Ga", "Ga", "Ga", "Ga", "Ga", "Ga", "Ga", "N", "N", "N", "N", "N", "N", "N", "Ga", "Ga", "Ga", "Ga", "Ga", "Ga", "Ga", "Ga", "N", "N", "N", "N", "N", "N", "N", "Ga", "Ga", "Ga", "Ga", "Ga", "Ga", "S", "S", "S", "S", "S", "S", "S", "Nb", "Nb", "Nb", "Nb", "Nb", "Nb", "Nb", "S", "S", "S", "S", "S", "S", "S", "Nb", "Nb", "Nb", "Nb", "Nb", "Nb", "Nb", "S", "S", "S", "S", "S", "S", "S", "Nb", "Nb", "Nb", "Nb", "Nb", "Nb", "Nb", "S", "S", "S", "S", "S", "S", "S", "Nb", "Nb", "Nb", "Nb", "Nb", "Nb", "Nb"], "cartesian_positions_angstrom": [[-5.627, -2.608, -14.07], [-7.732, 2.563, -13.871], [-2.7, -1.408, -13.824], [-4.799, 3.705, -13.804], [-5.196, 0.499, -13.787], [-2.307, 1.78, -13.738], [-1.813, 4.993, -13.714], [-3.038, 3.824, -12.014], [-6.557, -1.53, -12.031], [-3.229, 5.393, -10.756], [-1.544, 2.895, -10.753], [-4.631, 2.82, -10.726], [-6.393, -0.05, -10.732], [-4.96, -2.675, -10.722], [-7.943, 2.727, -10.638], [-3.161, -0.013, -10.622], [-6.313, 1.896, -10.261], [-1.571, -0.911, -10.21], [-4.97, 4.646, -10.096], [-6.383, -3.787, -10.058], [-3.198, 1.738, -10.017], [-4.662, -0.908, -9.996], [-1.616, 4.722, -9.837], [-6.336, 1.83, -8.182], [-4.822, 4.62, -8.128], [-1.59, -0.961, -8.133], [-6.399, -3.684, -8.086], [-3.162, 1.856, -8.07], [-4.79, -0.917, -8.052], [-1.598, 4.618, -7.984], [-7.96, 2.722, -7.543], [-4.785, 2.765, -7.503], [-3.154, -0.011, -7.482], [-4.817, -2.761, -7.454], [-3.241, 5.542, -7.441], [-6.343, 0.046, -7.437], [-1.585, 2.742, -7.421], [-4.788, -2.764, -5.498], [-6.374, 0.009, -5.489], [-3.182, -0.001, -5.509], [-4.783, 2.766, -5.526], [0.007, -0.01, -5.539], [-1.592, 2.762, -5.479], [-3.201, 5.518, -5.492], [-6.377, -3.698, -4.88], [-1.595, 4.607, -4.873], [-4.776, -0.92, -4.877], [-6.376, 1.852, -4.879], [-1.587, -0.916, -4.882], [-3.195, 1.84, -4.881], [-4.791, 4.597, -4.872], [-6.377, -3.682, -2.917], [-1.594, 4.602, -2.917], [-4.783, -0.92, -2.917], [-6.377, 1.841, -2.917], [-1.594, -0.92, -2.917], [-3.188, 1.841, -2.917], [-4.783, 4.602, -2.917], [-4.783, -2.761, -2.277], [-6.377, 0.0, -2.277], [-3.188, 0.0, -2.277], [-4.783, 2.761, -2.277], [0.0, 0.0, -2.277], [-1.594, 2.761, -2.277], [-3.188, 5.522, -2.277], [-4.783, -2.761, -0.32], [-6.377, 0.0, -0.32], [-3.188, 0.0, -0.32], [-4.783, 2.761, -0.32], [0.0, 0.0, -0.32], [-1.594, 2.761, -0.32], [-3.188, 5.522, -0.32], [-6.377, -3.682, 0.32], [-1.594, 4.602, 0.32], [-4.783, -0.92, 0.32], [-6.377, 1.841, 0.32], [-1.594, -0.92, 0.32], [-3.188, 1.841, 0.32], [-4.783, 4.602, 0.32], [-6.377, -3.682, 2.277], [-1.594, 4.602, 2.277], [-4.783, -0.92, 2.277], [-6.377, 1.841, 2.277], [-1.594, -0.92, 2.277], [-3.188, 1.841, 2.277], [-4.783, 4.602, 2.277], [-4.783, -2.761, 2.917], [-6.377, 0.0, 2.917], [-3.188, 0.0, 2.917], [-4.783, 2.761, 2.917], [0.0, 0.0, 2.917], [-1.594, 2.761, 2.917], [-3.188, 5.522, 2.917], [-4.781, -2.757, 4.881], [-6.375, 0.0, 4.877], [-3.185, 0.002, 4.88], [-4.784, 2.76, 4.882], [-0.001, 0.002, 4.88], [-1.592, 2.76, 4.88], [-3.184, 5.521, 4.881], [-6.374, -3.68, 5.506], [-1.588, 4.598, 5.503], [-4.78, -0.913, 5.503], [-6.381, 1.839, 5.502], [-1.593, -0.921, 5.506], [-3.187, 1.843, 5.506], [-4.781, 4.603, 5.501], [-1.578, 4.591, 7.465], [-6.391, 1.836, 7.464], [-4.776, -0.901, 7.466], [-6.369, -3.676, 7.471], [-1.592, -0.924, 7.469], [-3.189, 1.845, 7.47], [-4.779, 4.604, 7.465], [-4.799, 2.756, 8.078], [-4.774, -2.739, 8.08], [-3.17, 5.51, 8.081], [-3.176, 0.007, 8.104], [-1.591, 2.753, 8.107], [-6.375, 0.001, 8.098], [-0.006, 0.007, 8.101], [-4.776, 4.602, 10.629], [-4.754, -2.705, 10.042], [-3.147, 5.478, 10.04], [-4.836, 2.754, 10.036], [-6.374, 0.001, 10.083], [-3.164, 0.021, 10.067], [-1.583, 2.738, 10.074], [-0.023, 0.011, 10.064], [-3.197, 1.86, 10.749], [-1.6, -0.937, 10.745], [-6.35, -3.679, 10.739], [-4.75, -0.866, 10.696], [-1.562, 4.556, 10.706], [-6.43, 1.844, 10.69], [-3.696, 6.19, 12.837], [-5.121, -3.513, 12.843], [-3.976, 2.867, 12.84], [-4.591, -0.314, 13.02], [-1.187, 4.145, 13.036], [-6.997, 1.724, 13.009], [-1.606, 0.926, 12.928], [-4.814, 4.608, 14.576], [-5.659, -1.905, 14.578], [-2.024, 5.921, 14.577], [-5.08, 1.586, 14.573], [-2.705, -0.521, 14.581], [-6.154, -4.834, 14.583], [-2.311, 2.624, 14.586], [-2.992, 4.37, 16.284], [-6.392, 0.0, 16.21], [-0.91, -0.758, 16.402], [-3.426, 1.186, 16.419], [-5.903, 3.169, 16.313], [-0.471, 2.369, 16.393], [-3.876, -1.987, 16.311], [-1.838, 5.736, 18.027], [-5.315, 1.455, 18.058], [-6.07, -4.859, 18.054], [-2.29, 2.746, 18.038], [-4.772, 4.62, 18.088], [-5.671, -1.673, 18.045], [-2.758, -0.61, 18.044], [-3.622, 6.039, 19.755], [-7.097, 1.703, 19.759], [-1.599, 0.946, 19.685], [-4.107, 2.895, 19.739], [-4.985, -3.406, 19.748], [-1.118, 4.106, 19.75], [-4.546, -0.248, 19.769], [-1.851, 5.808, 21.469], [-5.243, 1.481, 21.466], [-6.172, -4.847, 21.44], [-2.259, 2.681, 21.446], [-4.76, 4.605, 21.468], [-5.73, -1.746, 21.43], [-2.697, -0.537, 21.428], [-2.989, 4.351, 23.227], [-6.341, 0.007, 23.076], [-0.922, -0.761, 23.23], [-3.42, 1.222, 23.084], [-5.958, 3.163, 23.111], [-0.474, 2.374, 23.152], [-3.882, -1.948, 23.133], [-1.576, 5.756, 24.856], [-5.254, 1.492, 24.891], [-6.089, -4.822, 24.943], [-2.282, 2.558, 24.934], [-4.992, 4.552, 24.898], [-5.714, -1.67, 24.888], [-2.828, -0.362, 24.87]]}}], "notes_on_the_results": {"notes": ["at electron barriers under 0.29 eV the Fermi level is inside r²SCAN's own conduction band, whose electrons may hold the barrier up", "the search could add or remove atoms at the chemical potentials given, as if from a reservoir, and the interface energy includes what that gained; had the two crystals been their only source, with pure elements left over, the same cells would give 1.72 J/m², or less if those elements reacted in turn"]}, "run_times": ["structure search with the learned potential PET-MAD, 2 runs (76 to 191 atoms): 521 to 1,106 s each on 16 vCPUs (AMD EPYC).", "r²SCAN relaxation in our DFT code, 2 runs (76 to 191 atoms): 171 to 517 s each on 16 vCPUs (AMD EPYC).", "r²SCAN single point in our DFT code (76 atoms): 228 s on 16 vCPUs (AMD EPYC).", "r²SCAN single point in our DFT code (191 atoms): 270 s on 16 vCPUs (AMD EPYC)."]}